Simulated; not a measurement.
{"formula": "WMoTe3Se", "space_group": "P3m1", "property": "dielectric response", "method": {"name": "r²SCAN perturbation theory for the field, and r²SCAN+rVV10 finite displacements for the vibrations, at 0 K", "program": "dft", "known_error": "In our tests against measurements, in r²SCAN, electronic permittivities over 5, in transition metals' compounds, were typically 16% too high (12 crystals), and static ones under 20 in those compounds were 13% off (10, mostly measured at room temperature)."}, "notes": ["In our tests on crystals that have gaps under 1.5 eV and no Pb or Bi, the electronic permittivity was up to 40% off.", "The indices and the reflectance, at normal incidence, hold well below the gap and above the vibrations, and the polarisability is by Clausius and Mossotti's relation. A single permittivity is a mean over directions, and the single index and the reflectance follow from the mean electronic permittivity. The principal indices are listed lowest first, and the birefringence is their spread.", "Tensors have x along a and y in the plane of a and b, and a Born tensor is that of the atom at its site's listed position, with a row for each direction of the field. An element's sites are numbered in the structure's order.", "The listed frequencies are harmonic, at Γ and transverse, with each degenerate set given once. Stability away from Γ wasn't calculated.", "The static permittivity is for a cell that keeps its shape, so it leaves out any part from a piezoelectric strain.", "The remaining notes are on the crystal's structure and ground state.", "The ground state's two gaps alone don't show whether spin–orbit coupling has inverted the bands.", "With spin–orbit coupling a gap in r²SCAN+rVV10 is usually too narrow, unless the bands are inverted, so it needn't be nearer the real one than the gap without."], "caution": "Some of these results are doubtful; see the notes after them.", "structure": {"cell": {"a": 3.474, "c": 27.92}, "sites": [["W", "1a", 0, 0, 0], ["W", "1b", "1/3", "2/3", 0.2434], ["Mo", "1a", 0, 0, 0.5001], ["Mo", "1b", "1/3", "2/3", 0.7566], ["Te", "1a", 0, 0, 0.1781], ["Te", "1a", 0, 0, 0.3088], ["Te", "1a", 0, 0, 0.6914], ["Te", "1a", 0, 0, 0.8217], ["Te", "1b", "1/3", "2/3", 0.4349], ["Te", "1b", "1/3", "2/3", 0.5653], ["Se", "1b", "1/3", "2/3", 0.0576], ["Se", "1b", "1/3", "2/3", 0.9424]], "relaxed_in": "r²SCAN+rVV10", "starting_structure": "a calculated one from the Alexandria database"}, "values": {"static_permittivity": 15.3, "electronic_permittivity": 14.5, "ionic_permittivity": 0.8, "refractive_index": 3.81, "principal_refractive_indices": [2.82, 4.214, 4.214], "birefringence": 1.394, "reflectance_below_the_gap": 0.341, "electronic_polarisability_Å3_per_formula_unit": 28.5, "static_permittivity_tensor": [[18.9, 0, 0], [0, 18.9, 0], [0, 0, 8.08]], "electronic_permittivity_tensor": [[17.8, 0, 0], [0, 17.8, 0], [0, 0, 7.95]], "born_charges_e": [{"site": "W1", "mean": -0.94, "tensor": [[-0.93, 0, 0], [0, -0.93, 0], [0, 0, -0.95]]}, {"site": "W2", "mean": -2.08, "tensor": [[-2.59, 0, 0], [0, -2.59, 0], [0, 0, -1.05]]}, {"site": "Mo1", "mean": -2.49, "tensor": [[-3.18, 0, 0], [0, -3.18, 0], [0, 0, -1.13]]}, {"site": "Mo2", "mean": -2.5, "tensor": [[-3.18, 0, 0], [0, -3.18, 0], [0, 0, -1.15]]}, {"site": "Te1", "mean": 1.03, "tensor": [[1.29, 0, 0], [0, 1.29, 0], [0, 0, 0.51]]}, {"site": "Te2", "mean": 1.03, "tensor": [[1.3, 0, 0], [0, 1.3, 0], [0, 0, 0.5]]}, {"site": "Te3", "mean": 1.25, "tensor": [[1.59, 0, 0], [0, 1.59, 0], [0, 0, 0.57]]}, {"site": "Te4", "mean": 1.25, "tensor": [[1.59, 0, 0], [0, 1.59, 0], [0, 0, 0.57]]}, {"site": "Te5", "mean": 1.25, "tensor": [[1.59, 0, 0], [0, 1.59, 0], [0, 0, 0.59]]}, {"site": "Te6", "mean": 1.25, "tensor": [[1.59, 0, 0], [0, 1.59, 0], [0, 0, 0.56]]}, {"site": "Se1", "mean": 0.48, "tensor": [[0.47, 0, 0], [0, 0.47, 0], [0, 0, 0.49]]}, {"site": "Se2", "mean": 0.48, "tensor": [[0.47, 0, 0], [0, 0.47, 0], [0, 0, 0.49]]}], "infrared_active_frequencies_cm-1": [15, 16, 23, 24, 26, 36, 120, 121, 125, 165, 175, 177, 183, 201, 230, 241, 241, 248, 249, 289, 294, 296], "permittivity_that_each_adds": [0.0, 0.0, 0.0, 0.0, 0.0, 0.0, 0.0, 0.0, 0.0, 0.0, 0.0, 0.0, 0.0, 0.17, 0.02, 0.26, 0.3, 0.0, 0.01, 0.01, 0.02, 0.0], "other_optical_frequencies_cm-1": [], "highest_polar_longitudinal_frequency_cm-1": 296}, "ground_state": {"method": "r²SCAN+rVV10", "program": "dft", "energy_above_hull_meV_per_atom": 34, "magnetic_order": "none"}, "notes_on_the_results": {"notes": ["The least direct gap is only 0.42 eV in r²SCAN+rVV10, whose gaps are usually too narrow, so the electronic permittivity and the figures that grow with it may be too large. In our tests r²SCAN's ε∞ was 7% above measurement in GaAs, but 29% in Cu₂O, whose band edge has d states.", "Of the 0.80 that the ions add to the mean permittivity, 0.30 comes from the vibration at 241 cm⁻¹ (kinetic energy 73% Mo and 27% Te), 0.26 from that at 241 cm⁻¹ (73% Mo and 27% Te) and 0.17 from that at 201 cm⁻¹ (58% W and 42% Te). The polar vibrations' mean frequency, weighted by what each adds and taken over inverse squares, is 231 cm⁻¹. That leaves out those under 201 cm⁻¹, which together add under 0.01.", "The lowest optical vibration's kinetic energy is 65% Te, 22% W and 13% Mo, and the highest one's 72% Mo and 27% Te.", "The lowest frequency is too near zero to tell whether the crystal would distort, since for such a vibration a real one under 20 cm⁻¹ can't be told from an imaginary one.", "Spin–orbit coupling more than halves the gap in r²SCAN+rVV10, so these values, which leave it out, may be far off.", "The remaining notes are on the crystal's structure and ground state.", "In r²SCAN+rVV10, a gap as narrow as this crystal's is often half the real one, or less."]}, "run_times": {"this_property": ["r²SCAN+rVV10 finite-difference Γ-point phonons with their ground state (12 atoms, 144 k-points): 3.3 min on 16 vCPUs (AMD EPYC).", "r²SCAN DFPT permittivity and Born charges with their ground state (12 atoms, 144 k-points, further k-points of its own for the field's response): 94 s on 16 vCPUs (Intel Xeon).", "Together these used 78 vCPU-minutes."]}}